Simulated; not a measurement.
{"formula": "ZnSnAs2", "space_group": "I-42d", "property": "the gap in a hybrid made for molecules, with unscreened exchange at long range", "method": {"name": "a long-range corrected hybrid, starting from the crystal as relaxed in r²SCAN+rVV10", "program": "dft", "settings": {"hybrid": "CAM-B3LYP"}, "run_in": "CAM-B3LYP", "as_run": ["The DFT code calculated the crystal as relaxed in r²SCAN+rVV10, with no atom moved, in CAM-B3LYP, which has 19% exact exchange at short range and 65% at long range, with parameters fitted to molecules."], "in_general": "CAM-B3LYP (Yanai et al., 2004) and LC-ωPBE (Vydrov and Scuseria, 2006) lack a crystal's screening. Spin–orbit coupling and zero-point motion are left out. Allowing for those, in our tests CAM-B3LYP's gaps were 1 to 3 eV too wide in semiconductors and main-group oxides, and LC-ωPBE's 4 to 5, reaching 5 and 7 with partly filled d shells. CAM-B3LYP was within about 1 eV in alkali halides and alkaline-earth fluorides. The DFT code gives the levels and the moments. Our own scripts find the band edges, taking levels between the k-mesh's points from a like hybrid of shorter range."}, "notes": ["The DFT code calculated the crystal as relaxed in r²SCAN+rVV10, with no atom moved, in CAM-B3LYP, which has 19% exact exchange at short range and 65% at long range, with parameters fitted to molecules."], "structure": {"cell": {"a": 5.84, "c": 11.715}, "sites": [["Zn", "4a", 0, 0, 0], ["Sn", "4b", 0, 0, 0.5], ["As", "8d", 0.2262, 0.25, 0.125]], "relaxed_in": "r²SCAN+rVV10", "starting_structure": "a measured one from the Crystallography Open Database"}, "values": {"band_gap_by_CAM-B3LYP_in_eV": 2.85}, "notes_on_the_results": {"notes": ["Band gap (CAM-B3LYP): 2.85 eV, direct, at Γ. r²SCAN+rVV10's own gap is 0.37 eV, and direct."]}, "run_times": {"this_calculation": ["CAM-B3LYP single point (8 atoms, 75 k-points): 89 s on 16 vCPUs (Intel Xeon).", "The DFT code, double-range-separated hybrid single point with band energies (8 atoms, 75 k-points, bands at 2 k-points): 1.9 min on 16 vCPUs (Intel Xeon).", "Together these used 55 vCPU-minutes."]}}